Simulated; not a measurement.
{"formula": "Ni4PdCu3", "space_group": "P2/c", "property": "Bader charges", "method": {"name": "r²SCAN, with Bader's analysis of the density", "program": "our DFT code", "known_error": "In our tests on over 100 crystals, our DFT code's and VASP's mean charges of an element differed by 0.01 e in the median, and by about 0.3 e at most, in perchlorates, where our DFT code's match a calculation with all the electrons."}, "notes": ["A Bader charge is not an oxidation state: in a salt it's usually smaller, and in an alloy it also counts how the atoms share the space.", "Our own script averages the atoms' charges, and gives any maximum of the density on a bond between two like atoms of a non-metal or metalloid to those atoms.", "Electrons between the atoms, as in an electride, count as an atom's unless the density has a maximum there.", "The remaining notes are on the crystal's structure and ground state.", "r²SCAN can give a metal moments that are too large, or that the real one lacks, and can choose the wrong order."], "caution": "The crystal's structure or ground state is in some doubt; see the notes after the results.", "values": {"mean_charges_e": {"Ni": 0.04, "Pd": -0.4, "Cu": 0.08}, "mean_basin_volumes_Å3": {"Ni": 11.0, "Pd": 14.9, "Cu": 11.0}}, "structure": {"cell": {"a": 4.348, "b": 5.132, "c": 8.385, "beta": 100.87}, "sites": [["Ni", "2e", 0, 0.1179, 0.25], ["Ni", "2f", 0.5, 0.8901, 0.25], ["Ni", "4g", 0.2498, 0.1146, 0.0016], ["Pd", "2e", 0, 0.6264, 0.25], ["Cu", "2f", 0.5, 0.366, 0.25], ["Cu", "4g", 0.2589, 0.3701, 0.5009]], "relaxed_in": "r²SCAN", "starting_structure": "a calculated one from the Alexandria database"}, "ground_state": {"method": "r²SCAN", "program": "our DFT code", "energy_above_hull_meV_per_atom": 89, "magnetic_order": "ferromagnetic", "kind_of_order_is_decided_in_this_method": false}, "notes_on_the_results": {"notes": ["The remaining notes are on the crystal's structure and ground state.", "The magnetic order is undecided, since the lowest states are too close to rank with confidence."]}, "run_times": {"this_property": ["Our DFT code, r²SCAN single point with Bader charges (16 atoms, 480 k-points, spin-polarised): 5.3 min on 16 vCPUs (Intel Xeon)."]}}